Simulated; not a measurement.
{"formula": "Ca2Au3P", "space_group": "Pmm2", "property": "plasma frequency and Fermi velocity", "method": {"name": "r²SCAN", "program": "The DFT code and BoltzTraP2 26.3.1", "known_error": "In our tests on 28 metals, its plasma frequencies missed the measured ones by 13% in the median and were mostly too high, most of all in the magnets Fe and FeSn, at 1.7 and 2.6 times the measured."}, "notes": ["BoltzTraP2 interpolated the bands from 272 irreducible k-points. The sums over the Fermi surface are at 300 K, without spin–orbit coupling. The plasma frequency is Drude's, unscreened. All electrons are taken to have one mean free path λ, which isn't calculated. Correlations that make electrons heavier are left out."], "values": {"plasma_frequency_eV": 4.61, "rms_fermi_velocity_1e5_m_per_s": 7.0, "resistivity_times_mean_free_path_1e-16_ohm_m2": 17.9, "lowest_plasma_frequency_eV": 3.77, "highest_plasma_frequency_eV": 5.47, "resistivity_times_mean_free_path_along_best_axis_1e-16_ohm_m2": 14.1, "resistivity_times_mean_free_path_along_worst_axis_1e-16_ohm_m2": 23.3}, "structure": {"cell": {"a": 3.925, "b": 4.341, "c": 7.792}, "sites": [["Ca", "1a", 0, 0, 0], ["Ca", "1b", 0, 0.5, 0.4871], ["Au", "1c", 0.5, 0, 0.3043], ["Au", "1c", 0.5, 0, 0.6531], ["Au", "1d", 0.5, 0.5, 0.8596], ["P", "1d", 0.5, 0.5, 0.1726]], "relaxed_in": "r²SCAN", "starting_structure": "a calculated one from the Alexandria database"}, "ground_state": {"method": "r²SCAN", "program": "dft", "energy_above_hull_meV_per_atom": 65, "magnetic_order": "none"}, "notes_on_the_results": {"notes": ["The plasma frequency is 5.47 eV along c, 4.44 along b and 3.77 along a, with a root mean square of 4.61. On their own k-mesh, these sums have 0.37 states per eV and atom at the Fermi level.", "The resistivity times λ is 14.1 × 10⁻¹⁶ Ω m² along c, 18.7 along b and 23.3 along a, with a harmonic mean of 17.9."]}, "run_times": {"this_property": ["r²SCAN single point with band energies (6 atoms, 336 k-points, bands at 105 k-points): 26 s on 4 vCPUs (AMD EPYC).", "r²SCAN single point with band energies, 2 runs (6 atoms, 336 k-points): 9 s (bands at 272 k-points) and 12 s (bands at 320 k-points) on 16 vCPUs.", "BoltzTraP2, band interpolation and Boltzmann transport, 2 runs (6 atoms, 4 bands): 10 s (272 irreducible k-points) and 11 s (105 irreducible k-points) on 4 vCPUs (AMD EPYC).", "Together these used 8.7 vCPU-minutes."]}}